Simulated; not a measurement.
{"formula": "AgCuGa2Te2Se2", "space_group": "C2", "property": "point defect", "of": {"defect": "Mg on Ga's site", "site": ["Ga", "2b", 0, 0.2717, 0.5]}, "method": {"name": "HSE06 supercell at one k-point, with the atoms held where r²SCAN+rVV10 left them after a search in PBEsol, and corrected for its size", "program": "VASP 6.6.1, with our DFT code for the band gap and the permittivities, and pydefect 0.10.1 for the correction", "known_error": "Only two deep acceptors' levels were checked, which were 0.06 and 0.13 eV deeper than measured."}, "notes": ["Only the nearest neighbours are listed, so longer bonds may be left out.", "A shallow level's depth isn't the hybrid's own, since the model takes its mass and permittivity from the study in r²SCAN.", "The remaining notes are on the crystal's structure and ground state.", "r²SCAN+rVV10 puts Cu's and Ag's filled d levels too high, so such a compound's gap is typically 0.6 to 1.1 eV too narrow, and can close.", "With spin–orbit coupling a gap in r²SCAN+rVV10 is usually too narrow, so it needn't be nearer the real one than the gap without."], "caution": "Some of these results are doubtful; see the notes after them.", "structure": {"cell": {"a": 8.38, "b": 11.56, "c": 5.911, "beta": 134.21}, "sites": [["Ag", "2a", 0, 0, 0], ["Cu", "2b", 0, 0.7792, 0.5], ["Ga", "2a", 0, 0.5096, 0], ["Ga", "2b", 0, 0.2717, 0.5], ["Te", "4c", 0.2378, 0.6477, 0.9853], ["Se", "4c", 0.2315, 0.3855, 0.466]], "relaxed_in": "r²SCAN+rVV10", "starting_structure": "a calculated one from the Materials Project"}, "values": {"host_band_gap_eV": 1.19, "stable_charges": [0, -1], "transition_levels": [{"charges": "0/-1", "above_valence_band_eV": 0.04, "below_conduction_band_eV": 1.15, "kind": "shallow acceptor"}]}, "ground_state": {"method": "r²SCAN+rVV10", "program": "our DFT code", "energy_above_hull_meV_per_atom": 34, "magnetic_order": "none"}, "notes_on_the_results": {"notes": ["Charges from +1 to −1 were calculated, in a supercell of 48 atoms whose images lie 11.1 Å apart. There, at one mean-value k-point, away from Γ, VASP relaxed nine defect structures with PBEsol, and then, with r²SCAN+rVV10, the best at each charge that the defect held. A relaxation stops, often at its first step in the second functional, once it is predicted to gain under 4 meV more in the first or 8 meV in the second, and that gain is counted. One that runs out of steps may have up to 50 meV left. The size correction (after Kumagai and Oba) uses a static permittivity of 12.0 to 12.6 by axis. Of two sites it is on the one that is lowest at a charge of −1, by 0.15 eV in PBEsol. Its other charges were started only there, and on another site its levels may differ.", "VASP then ran HSE06 on two of the defect's structures and on the perfect cell, with the atoms held. Those are the states that were stable in r²SCAN or might become so, and the hybrid hasn't tested any other charge. The valence-band top is the perfect cell's highest level, moved by r²SCAN's step from its k-point to the true top, and the gap of 1.2 eV is HSE06's by our DFT code. These values leave out spin–orbit coupling, which narrows the ground state's gap by 0.12 eV.", "As the Fermi level rises through the gap, the defect's charge goes from 0 to −1. (0/−1) is shallow: no deeper state of its hole was found, and a hydrogen-like model with a calculated band mass of 0.51 free-electron masses binds it by roughly 0.045 eV. No positive state was found to be stable in the gap.", "Counting from the valence-band top, the study from r²SCAN+rVV10's energies, in the same gap, has (0/−1) shallow, about 0.045 eV from the valence-band top by a hydrogen-like model.", "At a charge of −1, it has 2 Se at 2.54 Å and 2 Te at 2.72 Å, where Ga had 2 Se at 2.47 Å and 2 Te at 2.61 Å.", "In HSE06 some of the charge is in a band at a charge of 0, so that state is left out.", "These further numbers aren't settled. A state at a charge of 0 isn't counted, since some of the charge is in a band. If it is counted, then by HSE06's own states, at 0 and −1, (0/−1) lies 0.13 eV above the valence-band top. The energy of so spread a hole depends on the cell. At its one k-point, the perfect crystal's highest filled level lies 0.16 eV below the valence-band top, and the hole gains up to 0.11 eV by exchange with itself."]}, "run_times": {"this_property": ["Our DFT code, r²SCAN single point, 2 runs (8 atoms): 11 s (48 k-points) and 45 s (200 k-points) on 4 vCPUs (Intel Xeon).", "Our DFT code, r²SCAN single point with band energies, 3 runs (8 atoms): from 13 s (112 k-points, bands at 4 k-points) to 39 s (120 k-points, bands at 180 k-points) on 4 vCPUs, summing to 75 s.", "Our DFT code, HSE06 single point with band energies (8 atoms, 75 k-points, bands at 2 k-points): 1.9 min on 16 vCPUs (Intel Xeon 6975P-C).", "Our DFT code, r²SCAN DFPT Γ-point phonons, permittivity and Born charges with their ground state (8 atoms, 200 k-points, further k-points of its own for the field's response): 2.9 min on 16 vCPUs (AMD EPYC).", "pydefect, finite-size charge corrections, 9 runs: 1 to 3 s each on 4 vCPUs (AMD EPYC), summing to 14 s.", "Its runs, timed or not, include those on the perfect crystal, and the semilocal search for the defect's structures."]}}